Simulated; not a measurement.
{"material": "AlN with Li on 12.5% of the cation sites and Si on 25% of the cation sites, stress-free", "wanted": "its permittivity, stiffness and piezoelectric constants", "series": ["AlN with 6 Li on cation sites and 12 X on cation sites, in a cell of 48 formula units, stress-free: the element X changes", "AlN with n Li on cation sites and 2n Si on cation sites, in a cell of 48 formula units, stress-free: the number n changes"], "method": "Plane-wave PAW DFT in our DFT code, at 0 K, in a neutral periodic cell of 48 formula units, Al30Si12Li6N48, with a smooth cutoff centred at 570 eV (510 in HSE06). Structures were searched with the learned potential PET-MAD, and relaxed on the forces of r²SCAN+rVV10. The cations are in one fixed quasi-random arrangement. The cell's a and c are relaxed, and it keeps its hexagonal shape. Values in r²SCAN, PBEsol, LDA and HSE06 are each relaxed again in that functional, on its own lattice. Gaps are between the last filled and the first empty level on four k-points that include Γ, after a search for lower electronic states. Optical permittivities and Born charges are by perturbation theory, on k-points that our DFT code refines. The ions' harmonic response, the stiffness and the Berry phases are by finite differences on the k-point (¼, ¼, ¼), and in HSE06 on those four points.", "definitions": "Permittivities are relative and at fixed strain, stiffnesses are at fixed field, and piezoelectric constants are the proper ones. All are those of one domain, with no part from moving walls, hopping defects or a change of phase. Axis 3 is c, from a cation to the anion that it bonds along c, and the tensors are averaged about it. d33f = e33/C33 and e31f = e31 − e33·C13/C33 are a clamped film's, kt² = e33²/(e33² + ε₀·ε33·C33), and the sound speed is the longitudinal one at open circuit. The effective polar frequency is that at which one vibration with all the Born charges' strength would give the ions' part of the permittivity. The shifts are means along axis 3, for a field or a strain along it, and linearity is tested only there. Coordinations are Hoppe's effective ones.", "known_errors": ["Mean errors of r²SCAN+rVV10 against measurements at room temperature, with marks that were set beforehand: undoped wurtzites' stiffness, 5% on 15 values (mark 10%); undoped wurtzites' piezoelectric constants, 17% on 6 values (mark 20%); undoped wurtzites' static permittivity, 8% on 5 values (mark 15%); AlScN's stiffness, 5% on 14 values (mark 10%) and 8% on 6 changes with doping (mark 50%); AlScN's piezoelectric constants e, 10% on 11 values (mark 20%) and 22% on 2 changes with doping (mark 50%); AlScN's piezoelectric constants d, 13% on 7 values (mark 30%); d33 in wurtzite alloys other than AlScN, 57% on 4 values (mark 30%), which misses; their gain in d33, 37% on 6 changes with doping (mark 50%); AlN alloys' coupling, 36% on 7 values (mark 30%) and 65% on 2 changes with doping (mark 50%), which misses; AlN alloys' sound speed, 6% on 5 values (mark 7%) and 20% on 3 changes with doping (mark 50%); AlN alloys' static permittivity, 19% on 8 values (mark 20%); wurtzites' optical permittivity, 12% on 11 values (mark 10%) and 37% on 5 changes with doping (mark 50%), which misses.", "For AlN and its alloys alone, the sizes were off by these amounts: static permittivity −35 to +15% (9 values); constants e −13 to +24% (14 values); constants d −22 to +28% (9 values); coupling −4 to +94% (7 values); stiffness −16 to +14% (19 values); optical permittivity −6 to −3% (3 values).", "Most alloys' measured values are films' or resonators', and laboratories differ by up to about half, so that error may not all be the method's. Strained films, GaN's piezoelectric constants and hosts other than AlN, GaN and ZnO weren't checked against measurements.", "Against denser k-meshes, in three alloys, the semilocal permittivities, stiffnesses and e33 moved by 0.2% at most, and the shears' e by under 2%.", "In 8 polar cells VASP, along our DFT code's patterns of shifts, differed on average by 12.6% in the ions' part of ε33, 1.2% in e33 and 0.3% in C33.", "In 12 nitride alloys, the standard deviation between two or three quasi-random arrangements was 0 to 8% in e33, 1 to 12% in d33f and 0 to 5% in ε33."], "phases": {"wurtzite": {"static_permittivity_33": {"r²SCAN+rVV10": 9.58, "r²SCAN": 9.59, "PBEsol": 10.56, "LDA": 10.28, "HSE06": 9.59}, "static_permittivity_11": {"r²SCAN+rVV10": 8.24, "r²SCAN": 8.26, "PBEsol": 8.78, "LDA": 8.57, "HSE06": 8.18}, "optical_permittivity_33": {"r²SCAN+rVV10": 4.44, "r²SCAN": 4.42, "PBEsol": 4.86, "LDA": 4.76, "HSE06": 4.34}, "optical_permittivity_11": {"r²SCAN+rVV10": 4.25, "r²SCAN": 4.24, "PBEsol": 4.62, "LDA": 4.54, "HSE06": 4.17}, "e33_C_per_m2": {"r²SCAN+rVV10": 1.48, "r²SCAN": 1.41, "PBEsol": 1.69, "LDA": 1.75, "HSE06": 1.51}, "e31_C_per_m2": {"r²SCAN+rVV10": -0.5, "r²SCAN": -0.47, "PBEsol": -0.58, "LDA": -0.6, "HSE06": -0.5}, "e15_C_per_m2": {"r²SCAN+rVV10": -0.26, "r²SCAN": -0.24, "PBEsol": -0.29, "LDA": -0.31, "HSE06": -0.27}, "d33_pm_per_V": {"r²SCAN+rVV10": 5.3, "r²SCAN": 5.0, "PBEsol": 7.0, "LDA": 6.9, "HSE06": 5.5}, "d31_pm_per_V": {"r²SCAN+rVV10": -2.1, "r²SCAN": -2.0, "PBEsol": -2.8, "LDA": -2.7, "HSE06": -2.1}, "d15_pm_per_V": {"r²SCAN+rVV10": -2.3, "r²SCAN": -2.1, "PBEsol": -2.8, "LDA": -2.9, "HSE06": -2.3}, "d33f_pm_per_V": {"r²SCAN+rVV10": 4.15, "r²SCAN": 3.99, "PBEsol": 5.27, "LDA": 5.21, "HSE06": 4.29}, "e31f_C_per_m2": {"r²SCAN+rVV10": -0.91, "r²SCAN": -0.85, "PBEsol": -1.1, "LDA": -1.15, "HSE06": -0.93}, "thickness_coupling_kt2_percent": {"r²SCAN+rVV10": 6.7, "r²SCAN": 6.2, "PBEsol": 8.7, "LDA": 9.1, "HSE06": 7.1}, "C33_GPa": {"r²SCAN+rVV10": 356, "r²SCAN": 354, "PBEsol": 320, "LDA": 336, "HSE06": 351}, "C11_GPa": {"r²SCAN+rVV10": 370, "r²SCAN": 368, "PBEsol": 341, "LDA": 358, "HSE06": 369}, "C12_GPa": {"r²SCAN+rVV10": 121, "r²SCAN": 118, "PBEsol": 117, "LDA": 124, "HSE06": 122}, "C13_GPa": {"r²SCAN+rVV10": 98, "r²SCAN": 95, "PBEsol": 99, "LDA": 104, "HSE06": 100}, "C44_GPa": {"r²SCAN+rVV10": 115, "r²SCAN": 115, "PBEsol": 104, "LDA": 109, "HSE06": 115}, "sound_speed_along_c_km_per_s": {"r²SCAN+rVV10": 10.92, "r²SCAN": 10.9, "PBEsol": 10.52, "LDA": 10.67, "HSE06": 10.86}, "gap_eV": {"r²SCAN+rVV10": 2.93, "r²SCAN": 2.92, "PBEsol": 2.34, "LDA": 2.54, "HSE06": 3.75}, "lattice_constants_A": {"r²SCAN+rVV10": [3.072, 4.925], "r²SCAN": [3.077, 4.932], "PBEsol": [3.081, 4.932], "LDA": [3.056, 4.893], "HSE06": [3.073, 4.92]}, "what_explains_them_in_r²SCAN+rVV10": {"c_over_a": 1.603, "mean_u": 0.3807, "least_and_most_buckling_of_a_column_A": [0.44, 0.74], "volume_per_cation_site_A3": 20.13, "density_g_per_cm3": 3.197, "by_element": {"Al": {"coordination": 3.8, "bond_A": 1.872, "bader_charge_e": 2.5, "born_charge_11_33_e": [2.56, 2.72], "shift_against_N_pm_per_MV_per_cm": 0.23, "shift_against_N_pm_per_percent_of_strain": 0.89}, "Li": {"coordination": 3.9, "bond_A": 1.982, "bader_charge_e": 0.87, "born_charge_11_33_e": [0.87, 0.97], "shift_against_N_pm_per_MV_per_cm": 0.18, "shift_against_N_pm_per_percent_of_strain": 0.85}, "Si": {"coordination": 3.8, "bond_A": 1.765, "bader_charge_e": 3.14, "born_charge_11_33_e": [3.13, 3.2], "shift_against_N_pm_per_MV_per_cm": 0.2, "shift_against_N_pm_per_percent_of_strain": 0.86}, "N": {"coordination": 3.7, "bond_A": 1.847, "bader_charge_e": -2.46, "born_charge_11_33_e": [-2.5, -2.62]}}, "largest_shear_stress_that_the_held_shape_leaves_GPa": 0.5, "effective_polar_frequency_11_33_per_cm": [659, 608], "ions'_part_of_the_permittivity_33": {"linear": 5.14, "between fields of ±1 MV/cm": 5.14}, "with_the_ions_clamped": {"e33_C_per_m2": -0.42, "C33_GPa": 494}, "ions'_part_of_e33_C_per_m2": {"linear": 1.9, "between strains of ±0.5%": 1.9}}}}, "changes": {"from": "AlN, stress-free", "the wurtzite phase's static permittivity along c": {"r²SCAN+rVV10": 0.43, "r²SCAN": 0.42, "PBEsol": 0.77, "LDA": 0.75, "HSE06": 0.44, "methods_agree_on_the_sign": "yes"}, "the wurtzite phase's e33, in C/m²": {"r²SCAN+rVV10": -0.03, "r²SCAN": -0.05, "PBEsol": 0.1, "LDA": 0.11, "HSE06": -0.02, "methods_agree_on_the_sign": "no"}, "the wurtzite phase's d33 with its plane clamped, in pm/V": {"r²SCAN+rVV10": 0.23, "r²SCAN": 0.18, "PBEsol": 0.79, "LDA": 0.78, "HSE06": 0.27, "methods_agree_on_the_sign": "yes"}, "the wurtzite phase's thickness coupling kt², in %": {"r²SCAN+rVV10": -0.1, "r²SCAN": -0.2, "PBEsol": 1.1, "LDA": 1.2, "HSE06": 0.0, "methods_agree_on_the_sign": "no"}, "the wurtzite phase's C33, in GPa": {"r²SCAN+rVV10": -28, "r²SCAN": -30, "PBEsol": -34, "LDA": -35, "HSE06": -30, "methods_agree_on_the_sign": "yes"}}, "r²SCAN+rVV10_structure_of_the_wurtzite_phase": {"cell_A": [[9.217, 0.0, 0.0], [0.0, 10.643, 0.0], [0.0, 0.0, 9.849]], "fractional_positions": {"Al": "0.0025 0.0011 0.0065; 0.1640 0.2511 0.0028; 0.0035 0.0015 0.4967; 0.1667 0.2457 0.5064; 0.0033 0.1675 0.7432; 0.1660 0.4176 0.7444; 0.0009 0.6727 0.2473; 0.1638 0.9141 0.2483; 0.0019 0.5067 0.4944; 0.0028 0.6696 0.7421; 0.1692 0.9123 0.7405; 0.3289 0.1672 0.2484; 0.4988 0.4216 0.2487; 0.4990 0.2471 0.5053; 0.3275 0.5060 0.0031; 0.4957 0.7488 0.0089; 0.4976 0.9077 0.2490; 0.4953 0.9196 0.7420; 0.8395 0.2507 0.0058; 0.6708 0.1697 0.2495; 0.6658 0.9979 0.5003; 0.8353 0.2473 0.4998; 0.6665 0.1673 0.7479; 0.8349 0.4174 0.7472; 0.6696 0.5025 0.0047; 0.8370 0.9149 0.2469; 0.6625 0.5048 0.4956; 0.8333 0.7489 0.4980; 0.6635 0.6695 0.7421; 0.8331 0.9147 0.7442", "Li": "0.0011 0.1665 0.2563; 0.1701 0.7477 0.5075; 0.3321 0.1673 0.7471; 0.3368 0.6697 0.2542; 0.3321 0.6686 0.7413; 0.6628 0.6695 0.2551", "Si": "0.1758 0.4136 0.2491; 0.9997 0.5010 0.0013; 0.1762 0.7505 0.0003; 0.3362 0.0031 0.0048; 0.4963 0.2454 0.0037; 0.3286 0.9959 0.5018; 0.4991 0.4099 0.7445; 0.3411 0.5043 0.5024; 0.4966 0.7433 0.5086; 0.6619 0.9987 0.0048; 0.8284 0.4129 0.2497; 0.8259 0.7485 0.0075", "N": "0.9996 0.9944 0.1882; 0.1732 0.2629 0.1920; 0.0004 0.1691 0.4549; 0.1793 0.4226 0.4327; 0.9984 0.9992 0.6943; 0.1613 0.2568 0.6923; 0.9997 0.1655 0.9400; 0.1549 0.4255 0.9409; 0.0010 0.4896 0.1860; 0.1579 0.7533 0.1725; 0.9885 0.6634 0.4299; 0.1766 0.9298 0.4355; 0.9974 0.5011 0.6849; 0.1596 0.7516 0.7077; 0.9943 0.6648 0.9494; 0.1820 0.9180 0.9447; 0.3346 0.0019 0.1814; 0.5011 0.2505 0.1814; 0.3380 0.1570 0.4411; 0.4928 0.4154 0.4404; 0.3326 0.9956 0.6757; 0.5112 0.2589 0.6925; 0.3403 0.1630 0.9575; 0.4987 0.4054 0.9340; 0.3260 0.4874 0.1880; 0.5034 0.7560 0.1855; 0.3522 0.6552 0.4589; 0.4901 0.9116 0.4447; 0.3442 0.4805 0.6813; 0.5086 0.7588 0.6843; 0.3277 0.6694 0.9483; 0.4988 0.9299 0.9418; 0.6658 0.0036 0.1811; 0.8271 0.2623 0.1908; 0.6638 0.1654 0.4388; 0.8316 0.4168 0.4300; 0.6667 0.0028 0.6914; 0.8304 0.2522 0.6948; 0.6595 0.1621 0.9482; 0.8434 0.4236 0.9426; 0.6752 0.4878 0.1907; 0.8384 0.7520 0.1765; 0.6575 0.6724 0.4597; 0.8311 0.9169 0.4383; 0.6570 0.4944 0.6962; 0.8327 0.7486 0.6924; 0.6729 0.6695 0.9392; 0.8186 0.9124 0.9442"}}, "run_times": ["one phase's search with PET-MAD, and its r²SCAN+rVV10 relaxations in our DFT code, 2 runs (96 atoms): 134 to 181 s each on 8 vCPUs (Intel Xeon).", "r²SCAN+rVV10 relaxations and responses to fields and strains, for 1 phase, in our DFT code (96 atoms): 1,463 s on 16 vCPUs (Intel Xeon).", "the phases relaxed again in r²SCAN, in our DFT code, with steps from PET-MAD (96 atoms): 51 s on 8 vCPUs (Intel Xeon).", "r²SCAN relaxations and responses to fields and strains, for 1 phase, in our DFT code (96 atoms): 716 s on 16 vCPUs (Intel Xeon).", "the phases relaxed again in PBEsol, in our DFT code, with steps from PET-MAD (96 atoms): 62 s on 8 vCPUs (Intel Xeon).", "PBEsol relaxations and responses to fields and strains, for 1 phase, in our DFT code (96 atoms): 421 s on 16 vCPUs (AMD EPYC).", "the phases relaxed again in LDA, in our DFT code, with steps from PET-MAD (96 atoms): 62 s on 8 vCPUs (Intel Xeon).", "LDA relaxations and responses to fields and strains, for 1 phase, in our DFT code (96 atoms): 459 s on 16 vCPUs (Intel Xeon).", "HSE06 relaxations and responses to fields and strains, for 1 phase, in our DFT code (96 atoms): 4,731 s on 16 vCPUs (Intel Xeon)."]}